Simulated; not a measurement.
{"subject": "Diffusion of W in place of Si, with one Si vacancy, along the (114)[1-10] symmetric tilt boundary of MoSi2 (C11b)", "series": ["Vacancies, alone or with a guest, diffusing along the (114)[1-10] symmetric tilt boundary of MoSi2 (C11b), in which the moving element changes", "Diffusion of W in place of Si, with one Si vacancy, along grain boundaries of MoSi2 (C11b), in which the boundary changes"], "method": "Plane-wave PAW r²SCAN, at a cutoff of 450 eV, with no spin–orbit coupling, zero-point energy, tunnelling or entropy. The periodic cell has 144 sites and one defect, 9.1 Å from its images. Its size is fixed, as are the atoms at its second boundary, 12.0 Å away. The perfect crystal's cell has 81 sites, and meshes that are about as dense. The perfect crystal's lowest form was also relaxed in r²SCAN in a cell of 432 sites. That changes its lowest energy by -0.19 eV in r²SCAN, -0.15 eV in PBEsol and -0.16 eV in RPBE, and the segregation energies count from there. The perfect crystal's barriers are still the smaller cell's. A learned potential proposed the defect's forms and the hops between them, some of several atoms at once, within about 4.5 Å of the boundary. An optimiser of ours then relaxed on r²SCAN's forces the forms that might be lowest, and the forms and saddles of the lowest routes, aiming at 0.03 eV/Å, on 4 k-points and with a Gaussian smearing of 0.25 eV. Those runs had no spin. It passed by those of the host's hops that the potential, corrected by the case's DFT results, put about 0.3 eV or more under their route's top. For some lesser hop it found only a path that stays under the route's top, and no saddle. Hops in which atoms pass from site to site in a ring round the cell, or that take an antisite about half its width from the rest of the defect, were left out. Each relaxed hop was traced from end to end, in steps that move no atom by more than about 1 Å, so a short one may have no points but its ends and its top. No frequencies were calculated. Each energy is a single point on 29 k-points, with a search for lower electronic states, extrapolated from a smearing of 0.15 eV. There the program solves a few k-points and interpolates to the rest, and the search's trials take a coarser mesh. The other methods are such single points on r²SCAN's deciding structures, on 29 k-points, scaled to their own volume of MoSi2: PBEsol (330 eV, lengths × 0.9978) and RPBE (330 eV, lengths × 1.0101). Lengths, charges and moments are r²SCAN's. A route is a chain of hops that carries W on without end, at least partly along the named direction, and its migration barrier is its highest point over that defect's lowest form. A guest and its vacancy or extra atom travel together, within about half the cell's width, so routes on which they part are left out. Of the host's atoms only Si was sent from site to site, so forms and routes with antisites weren't sought, though any that turned up count. They could raise or lower the barrier. Each migration barrier counts from the lowest state in its own cell, so where the boundary binds the mover it can have a higher one than the crystal and still carry more.", "known_errors": "In random cases without a gap, a second search, twice as hard and on another potential, changed the easiest direction's value by 0.03 eV on average (2% of the mean value), and by over 0.1 eV in 4 of 32, and the other direction's by 0.02 eV on average (1% of the mean value), and by over 0.1 eV in 3 of 32. In tests, mostly of metals' grain boundaries, a new search in a cell of about twice the area changed the easiest direction's value by 0.15 eV on average (8% of the mean value), and by over 0.1 eV in 7 of 12, and the other direction's by 0.13 eV on average (6% of the mean value), and by over 0.1 eV in 3 of 11. One ordered boundary or interface at 0 K isn't a real one, which is more disordered and has many routes. In MoSi2 and WSi2 a defect's energy can converge slowly with the cell's size. So a weak binding's sign may differ at a lower coverage. ", "lab_check": "Too few measurements could be compared to pass or fail our migration barriers in conducting compounds. The mean error of r²SCAN was 1.56 eV for 3 loosely measured activation energies of guests in films of TiN (205% of their size, with all of ours too high). Such measurements disagree widely, and a film may have open gaps between its grains.", "clean_boundary": {"method": "r²SCAN", "crystal": "C11b", "disorientation_deg": 81.73, "energy_J_m2": 1.927, "excess_volume_A": 0.18, "work_of_separation_J_m2": 3.55, "roomiest_hole_radius_A": 2.0, "roomiest_hole_radius_in_the_bulk_A": 1.73, "repeat_in_coincidence_cells": 1, "found_by": "A search of 1,201 trials on interatomic potentials, ranked by the learned PET-MAD, varied the grains' slide, the boundary's number of atoms and its repeat, at the crystal's composition. r²SCAN relaxed the lowest candidates, and this is the lowest of those that ended soundly, or the simplest that ties with it."}, "in_the_perfect_crystal": [{"defect": "W in place of Si, with one Si vacancy", "searched": {"PET-MAD": {"starts": 42, "forms": 11, "paths": 16}, "r²SCAN": {"forms": 2, "paths": 2}}, "forms": [{"form": "A", "W": {"neighbours_A": {"Mo": [2.49, 2.54, 2.78, 2.78, 3.22], "Si": [2.61, 2.61, 2.74, 2.74, 2.86, 3.01]}, "next_atom_beyond_those_A": 3.66, "Voronoi_volume_A3": 16.1, "from_the_nearest_Si_site_A": 0.65, "Bader_charge_e": 0.42}, "emptiest_Si_site_before_it_was_emptied": {"neighbours_A": {"Si": [2.58, 2.63, 2.63, 2.63, 2.63, 3.2, 3.2, 3.2, 3.2], "Mo": [2.6, 2.6, 2.6, 2.6, 2.62]}, "next_atom_beyond_those_A": 4.11, "Voronoi_volume_A3": 13.4}, "nearest_atom_to_that_site_now_A": 1.99, "W_to_that_A": 1.99, "over_the_lowest_form_eV": {"r²SCAN": 0.0}}, {"form": "B", "W": {"neighbours_A": {"Mo": [2.58, 2.58, 2.61, 2.68, 2.68], "Si": [2.62, 2.62, 2.65, 2.72, 2.72]}, "next_atom_beyond_those_A": 3.19, "Voronoi_volume_A3": 14.0, "from_the_nearest_Si_site_A": 0.11, "Bader_charge_e": 0.31}, "emptiest_Si_site_before_it_was_emptied": {"neighbours_A": {"Si": [2.58, 2.63, 2.63, 2.63, 2.63, 3.2, 3.2, 3.2, 3.2], "Mo": [2.6, 2.6, 2.6, 2.6, 2.62]}, "next_atom_beyond_those_A": 4.11, "Voronoi_volume_A3": 13.4}, "nearest_atom_to_that_site_now_A": 2.48, "W_to_that_A": 3.1, "over_the_lowest_form_eV": {"r²SCAN": 0.83}}], "main_hops": [{"hop": 1, "between_forms": ["A", "A"], "atoms_that_move_A": [["W", 1.35]], "W_at_the_top": {"neighbours_A": {"Mo": [2.47, 2.47], "Si": [2.61, 2.61, 2.61, 2.61]}, "next_atom_beyond_those_A": 3.17, "Voronoi_volume_A3": 16.7, "Bader_charge_e": 0.44}, "top_over_its_two_ends_eV": {"r²SCAN": [0.62, 0.62]}, "top_over_the_lowest_form_eV": {"r²SCAN": 0.62}}, {"hop": 2, "between_forms": ["A", "B"], "atoms_that_move_A": [["Si", 2.4]], "Si_at_the_top": {"neighbours_A": {"Mo": [2.37, 2.47, 2.72], "Si": [2.39, 2.47, 2.94], "W": [2.65]}, "next_atom_beyond_those_A": 3.11, "Voronoi_volume_A3": 16.2, "Bader_charge_e": -0.04}, "top_over_its_two_ends_eV": {"r²SCAN": [1.11, 0.29]}, "top_over_the_lowest_form_eV": {"r²SCAN": 1.11}}], "lowest_route_in_any_direction": {"hops_in_a_repeat": 10, "repeat_A": 4.53, "highest_hop": 2, "migration_barrier_eV": {"r²SCAN": 1.11, "PBEsol": 1.12, "RPBE": 1.04}}}], "at_the_boundary": [{"defect": "W in place of Si, with one Si vacancy", "searched": {"PET-MAD": {"starts": 292, "forms": 272, "paths": 1361}, "r²SCAN": {"forms": 79, "paths": 44, "further_tops_looked_at": 35}}, "forms": [{"form": "A", "W": {"height_A": 0.44, "neighbours_A": {"Si": [2.45, 2.53, 2.54, 2.55, 2.57], "Mo": [2.63, 2.65, 2.82]}, "next_atom_beyond_those_A": 3.14, "Voronoi_volume_A3": 15.3, "from_the_nearest_Si_site_A": 0.48, "Bader_charge_e": 0.12}, "emptiest_Si_site_before_it_was_emptied": {"height_A": 0.24, "neighbours_A": {"Si": [2.28, 2.34, 2.5, 2.51, 2.7], "Mo": [2.46, 2.52, 2.66]}, "next_atom_beyond_those_A": 2.99, "Voronoi_volume_A3": 13.2}, "nearest_atom_to_that_site_now_A": 1.7, "W_to_that_A": 4.12, "host_atoms_well_off_their_sites": 1, "over_the_lowest_form_eV": {"r²SCAN": 0.0}}, {"form": "B", "W": {"height_A": 0.45, "neighbours_A": {"Si": [2.45, 2.53, 2.53, 2.56, 2.57], "Mo": [2.63, 2.63, 2.83]}, "next_atom_beyond_those_A": 3.15, "Voronoi_volume_A3": 15.3, "from_the_nearest_Si_site_A": 0.47, "Bader_charge_e": 0.12}, "emptiest_Si_site_before_it_was_emptied": {"height_A": 0.24, "neighbours_A": {"Si": [2.28, 2.34, 2.5, 2.51, 2.7], "Mo": [2.46, 2.52, 2.66]}, "next_atom_beyond_those_A": 2.99, "Voronoi_volume_A3": 13.2}, "nearest_atom_to_that_site_now_A": 1.68, "W_to_that_A": 4.13, "host_atoms_well_off_their_sites": 2, "over_the_lowest_form_eV": {"r²SCAN": 0.05}}, {"form": "C", "W": {"height_A": 0.45, "neighbours_A": {"Si": [2.37, 2.5, 2.52, 2.55], "Mo": [2.5, 2.66]}, "next_atom_beyond_those_A": 2.98, "Voronoi_volume_A3": 15.7, "from_the_nearest_Si_site_A": 0.9, "Bader_charge_e": 0.11}, "emptiest_Si_site_before_it_was_emptied": {"height_A": 0.24, "neighbours_A": {"Si": [2.28, 2.34, 2.5, 2.51, 2.7], "Mo": [2.46, 2.52, 2.66]}, "next_atom_beyond_those_A": 2.99, "Voronoi_volume_A3": 13.2}, "nearest_atom_to_that_site_now_A": 1.69, "W_to_that_A": 1.69, "over_the_lowest_form_eV": {"r²SCAN": 1.3}}, {"form": "D", "W": {"height_A": 0.74, "neighbours_A": {"Si": [2.47, 2.52, 2.56, 2.63, 2.73, 2.88, 3.05], "Mo": [2.58, 2.66, 2.71, 2.77]}, "next_atom_beyond_those_A": 3.44, "Voronoi_volume_A3": 14.2, "from_the_nearest_Si_site_A": 0.22, "Bader_charge_e": 0.2}, "emptiest_Si_site_before_it_was_emptied": {"height_A": 0.24, "neighbours_A": {"Si": [2.28, 2.34, 2.5, 2.51, 2.7], "Mo": [2.46, 2.52, 2.66]}, "next_atom_beyond_those_A": 2.99, "Voronoi_volume_A3": 13.2}, "nearest_atom_to_that_site_now_A": 1.58, "W_to_that_A": 3.56, "host_atoms_well_off_their_sites": 2, "over_the_lowest_form_eV": {"r²SCAN": 1.31}}, {"form": "E", "W": {"height_A": 1.56, "neighbours_A": {"Mo": [2.55, 2.62, 2.62, 2.67, 2.76], "Si": [2.55, 2.58, 2.65, 2.69, 2.7]}, "next_atom_beyond_those_A": 3.07, "Voronoi_volume_A3": 14.0, "from_the_nearest_Si_site_A": 0.29, "Bader_charge_e": 0.23}, "emptiest_Si_site_before_it_was_emptied": {"height_A": 0.24, "neighbours_A": {"Si": [2.28, 2.34, 2.5, 2.51, 2.7], "Mo": [2.46, 2.52, 2.66]}, "next_atom_beyond_those_A": 2.99, "Voronoi_volume_A3": 13.2}, "nearest_atom_to_that_site_now_A": 1.69, "W_to_that_A": 2.15, "host_atoms_well_off_their_sites": 2, "over_the_lowest_form_eV": {"r²SCAN": 1.6}}, {"form": "F", "W": {"height_A": 1.64, "neighbours_A": {"Si": [2.46, 2.54, 2.64, 2.65, 2.8, 3.09, 3.18], "Mo": [2.6, 2.6, 2.67, 2.67, 2.72]}, "next_atom_beyond_those_A": 3.8, "Voronoi_volume_A3": 13.8, "from_the_nearest_Si_site_A": 0.13}, "emptiest_Si_site_before_it_was_emptied": {"height_A": 0.24, "neighbours_A": {"Si": [2.28, 2.34, 2.5, 2.51, 2.7], "Mo": [2.46, 2.52, 2.66]}, "next_atom_beyond_those_A": 2.99, "Voronoi_volume_A3": 13.2}, "nearest_atom_to_that_site_now_A": 2.01, "W_to_that_A": 4.08, "over_the_lowest_form_eV": {"r²SCAN": 1.68}}, {"form": "G", "W": {"height_A": 1.91, "neighbours_A": {"Mo": [2.52, 2.59, 2.62, 2.69, 2.74], "Si": [2.68, 2.71, 2.76, 2.79, 2.84, 3.06, 3.16, 3.31, 3.31]}, "next_atom_beyond_those_A": 3.95, "Voronoi_volume_A3": 14.5, "from_the_nearest_Si_site_A": 0.11, "Bader_charge_e": 0.34}, "emptiest_Si_site_before_it_was_emptied": {"height_A": 0.24, "neighbours_A": {"Si": [2.28, 2.34, 2.5, 2.51, 2.7], "Mo": [2.46, 2.52, 2.66]}, "next_atom_beyond_those_A": 2.99, "Voronoi_volume_A3": 13.2}, "nearest_atom_to_that_site_now_A": 1.92, "W_to_that_A": 3.52, "over_the_lowest_form_eV": {"r²SCAN": 2.21}}, {"form": "H", "W": {"height_A": 0.33, "neighbours_A": {"Si": [2.32, 2.49, 2.5, 2.51, 2.56], "Mo": [2.59, 2.72, 2.73]}, "next_atom_beyond_those_A": 3.07, "Voronoi_volume_A3": 14.0, "from_the_nearest_Si_site_A": 0.23, "Bader_charge_e": -0.13}, "emptiest_Si_site_before_it_was_emptied": {"height_A": 1.99, "neighbours_A": {"Mo": [2.52, 2.56, 2.59, 2.71, 2.72], "Si": [2.67, 2.68, 2.68, 2.68, 2.94]}, "next_atom_beyond_those_A": 3.19, "Voronoi_volume_A3": 14.4}, "nearest_atom_to_that_site_now_A": 2.53, "W_to_that_A": 3.61, "over_the_lowest_form_eV": {"r²SCAN": 2.96}}], "main_hops": [{"hop": 1, "between_forms": ["C", "D"], "atoms_that_move_A": [["Si", 1.57], ["Si", 1.11], ["W", 1.06]], "W_at_the_top": {"height_A": 0.69, "neighbours_A": {"Si": [2.4, 2.52, 2.6, 2.72, 2.84, 2.89], "Mo": [2.63, 2.63, 2.74, 2.74]}, "next_atom_beyond_those_A": 3.15, "Voronoi_volume_A3": 14.4, "Bader_charge_e": 0.19}, "top_over_its_two_ends_eV": {"r²SCAN": [0.43, 0.43]}, "top_over_the_lowest_form_eV": {"r²SCAN": 1.73}}, {"hop": 2, "between_forms": ["F", "E"], "atoms_that_move_A": [["Si", 1.61], ["Si", 0.89]], "Si_at_the_top": {"height_A": 0.5, "neighbours_A": {"Si": [2.33, 2.53, 2.78, 2.92], "Mo": [2.42, 2.42, 2.43], "W": [2.43]}, "next_atom_beyond_those_A": 3.11, "Voronoi_volume_A3": 13.5, "Bader_charge_e": -0.17}, "top_over_its_two_ends_eV": {"r²SCAN": [0.52, 0.6]}, "top_over_the_lowest_form_eV": {"r²SCAN": 2.2}}, {"hop": 3, "between_forms": ["H", "G"], "atoms_that_move_A": [["W", 3.54]], "W_at_the_top": {"height_A": 0.72, "neighbours_A": {"Si": [2.35, 2.66, 2.92, 2.92], "Mo": [2.39, 2.5, 2.73]}, "next_atom_beyond_those_A": 3.04, "Voronoi_volume_A3": 17.0, "Bader_charge_e": 0.23}, "top_over_its_two_ends_eV": {"r²SCAN": [1.61, 2.36]}, "top_over_the_lowest_form_eV": {"r²SCAN": 4.57}}], "lowest_route_along_[1-10]": {"highest_hop": 2, "migration_barrier_eV": {"r²SCAN": 2.2, "PBEsol": 2.08, "RPBE": 1.97}}, "lowest_route_along_[22-1]": {"hops_in_a_repeat": 18, "repeat_A": {"[1-10]": 2.26, "[22-1]": 5.98}, "highest_hop": 3, "migration_barrier_eV": {"r²SCAN": 4.57, "PBEsol": 4.56, "RPBE": 4.3}}}], "result": {"in the perfect crystal": {"migration_barrier_eV": {"r²SCAN": 1.11, "PBEsol": 1.12, "RPBE": 1.04}}, "along [1-10]": {"migration_barrier_eV": {"r²SCAN": 2.2, "PBEsol": 2.08, "RPBE": 1.97}}, "along [22-1]": {"migration_barrier_eV": {"r²SCAN": 4.57, "PBEsol": 4.56, "RPBE": 4.3}}, "segregation_energy_eV_negative_if_bound": {"r²SCAN": -3.33, "PBEsol": -3.42, "RPBE": -3.15}, "easiest_top_over_the_lowest_state_in_the_perfect_crystal_eV": {"r²SCAN": -1.13, "PBEsol": -1.34, "RPBE": -1.18}, "easiest_direction_less_the_perfect_crystal_eV": {"r²SCAN": 1.09, "PBEsol": 0.96, "RPBE": 0.93}, "agreement": "The methods agree on the sign. In r²SCAN, PBEsol and RPBE the migration barrier is higher along the boundary. They span 0.16 eV, or 15% of the largest.", "with_the_segregation_energy_counted": {"about": "That difference plus the segregation energy is the change in the activation energy of the flux that this defect carries, while it's dilute and in equilibrium with the perfect crystal. A strongly bound one soon fills its sites, and then gains less. Another defect may carry more.", "easiest_direction_less_the_perfect_crystal_eV": {"r²SCAN": -2.25, "PBEsol": -2.46, "RPBE": -2.22}, "agreement": "The methods agree on the sign. In r²SCAN, PBEsol and RPBE that flux has a lower activation energy along the boundary. They span 0.24 eV, or 10% of the largest."}, "log10_rates": {"about": "The common logarithm of (kT/h) exp(−E/kT), per second, with that migration barrier as E. The prefactor is assumed, and entropies and correlation are left out, so it may be off by a few powers of ten. It's for a defect that is already there.", "at_100_C": {"easiest direction": {"r²SCAN": -16.8, "PBEsol": -15.2, "RPBE": -13.7, "spread": 3.1}, "perfect crystal": {"r²SCAN": -2.1, "PBEsol": -2.2, "RPBE": -1.2, "spread": 1.0}}, "at_400_C": {"easiest direction": {"r²SCAN": -3.3, "PBEsol": -2.4, "RPBE": -1.6, "spread": 1.7}, "perfect crystal": {"r²SCAN": 4.8, "PBEsol": 4.8, "RPBE": 5.4, "spread": 0.6}}}}, "structures": {"of": "W in place of Si, with one Si vacancy, at the boundary, relaxed in r²SCAN", "cell_A": [[6.792, -5.9819, 0.0], [6.792, 5.9819, 0.0], [0.0, 0.0, 24.0344]], "boundary_at_z_A": 12.02, "symbols": "Mo Mo Mo Mo Mo Mo Si Si Si Si Si Si Si Si Si Si Si Si Si Si Si Si Si Si Mo Mo Mo Mo Mo Mo Mo Mo Mo Mo Mo Mo Mo Mo Mo Mo Mo Mo Mo Mo Mo Mo Mo Mo Mo Mo Mo Mo Mo Mo Mo Mo Mo Mo Mo Mo Mo Mo Mo Mo Mo Mo Si Si Si Si Si Si Si Si Si Si Si Si Si Si Si Si Si Si Si Si Si Si Si Si Si Si Si Si Si Si Si Si Si Si Si Si Si Si Si Si Si Si Si Si Si Si Si Si Si Si Si Si Si Si Si Si Si Si Si Si Si Si Si Si Si Si Si Si Si Si Si Si Si Si Si Si W", "lowest_form_A": [[0.06, 5.03, 0.49], [-0.24, 0.86, 22.92], [4.58, 5.03, 0.49], [4.29, 0.86, 22.92], [9.11, 5.03, 0.49], [8.82, 0.86, 22.92], [0.8, 2.63, 0.24], [2.66, 1.52, 0.98], [2.45, 4.25, 1.65], [2.05, 0.12, 22.04], [-0.24, 3.44, 22.35], [2.27, 4.42, 23.31], [5.33, 2.63, 0.24], [7.18, 1.52, 0.98], [6.98, 4.25, 1.65], [6.58, 0.12, 22.04], [4.29, 3.44, 22.35], [6.79, 4.42, 23.31], [9.86, 2.63, 0.24], [11.71, 1.52, 0.98], [11.51, 4.25, 1.65], [11.11, 0.12, 22.04], [8.82, 3.44, 22.35], [11.32, 4.42, 23.31], [0.22, 0.78, 2.06], [2.44, 2.51, 3.52], [0.17, 4.22, 5.0], [-2.11, 5.93, 6.48], [2.4, 1.67, 8.0], [0.1, 3.36, 9.47], [2.41, 5.14, 10.94], [2.26, 0.95, 12.5], [2.17, 5.24, 14.1], [-0.14, 3.46, 15.49], [2.11, 1.76, 16.98], [4.36, 0.05, 18.48], [-0.18, 4.33, 19.98], [2.08, 2.63, 21.42], [4.75, 0.78, 2.06], [6.97, 2.51, 3.52], [4.7, 4.22, 5.0], [2.42, 5.93, 6.48], [6.92, 1.64, 7.97], [4.67, 3.36, 9.42], [7.03, 5.12, 10.95], [6.73, 0.89, 12.51], [6.66, 5.16, 14.07], [4.4, 3.46, 15.54], [6.63, 1.75, 17.01], [8.89, 0.05, 18.49], [4.35, 4.33, 19.98], [6.61, 2.63, 21.42], [9.28, 0.78, 2.06], [11.49, 2.51, 3.52], [9.23, 4.21, 4.99], [6.95, 5.94, 6.48], [11.47, 1.65, 7.99], [9.17, 3.34, 9.37], [11.34, 5.11, 10.92], [11.25, 0.91, 12.52], [11.11, 5.19, 14.06], [8.91, 3.46, 15.5], [11.17, 1.76, 17.0], [13.42, 0.05, 18.48], [8.88, 4.34, 19.98], [11.14, 2.63, 21.42], [0.16, 3.35, 2.57], [0.19, 5.93, 3.02], [2.44, 5.08, 4.06], [0.16, 1.65, 4.5], [2.42, 0.8, 5.53], [2.42, 3.36, 5.99], [0.15, 2.52, 7.03], [0.14, 5.09, 7.5], [2.41, 4.23, 8.5], [0.14, 0.8, 8.93], [0.08, 5.86, 10.09], [2.43, 2.61, 10.47], [-0.09, 1.56, 11.27], [-1.41, 3.47, 12.59], [-0.14, 1.6, 13.69], [2.21, 2.65, 14.54], [2.12, 0.02, 15.0], [-0.14, 0.88, 16.06], [2.12, 4.32, 16.5], [-0.16, 5.19, 17.49], [-0.16, 2.62, 17.96], [2.09, 3.46, 19.01], [2.09, 0.89, 19.48], [-0.18, 1.75, 20.48], [2.07, 5.2, 20.92], [4.68, 3.35, 2.56], [4.72, 5.94, 3.02], [6.96, 5.08, 4.06], [4.69, 1.65, 4.5], [6.95, 0.79, 5.52], [6.95, 3.36, 5.99], [4.68, 2.52, 7.02], [4.67, 5.09, 7.49], [6.93, 4.24, 8.5], [4.67, 0.78, 8.93], [4.7, 5.87, 10.04], [6.98, 2.5, 10.36], [4.52, 1.58, 11.3], [6.09, 3.31, 12.37], [4.13, 4.41, 12.89], [4.44, 1.66, 13.68], [6.7, 2.58, 14.59], [6.64, -0.02, 14.94], [4.39, 0.88, 16.06], [6.65, 4.32, 16.5], [4.37, 5.19, 17.51], [4.36, 2.61, 17.98], [6.62, 3.46, 19.01], [6.61, 0.89, 19.48], [4.34, 1.74, 20.48], [6.6, 5.2, 20.92], [9.21, 3.35, 2.56], [9.25, 5.94, 3.02], [11.49, 5.08, 4.06], [9.22, 1.65, 4.5], [11.48, 0.79, 5.53], [11.48, 3.36, 5.99], [9.2, 2.51, 7.0], [9.2, 5.09, 7.47], [11.45, 4.22, 8.5], [9.18, 0.78, 8.93], [9.18, 5.89, 9.98], [11.31, 2.57, 10.45], [9.09, 1.65, 11.31], [8.94, 4.4, 12.87], [8.95, 1.75, 13.61], [11.13, 2.59, 14.57], [11.22, 0.02, 15.01], [8.89, 0.9, 16.06], [11.19, 4.32, 16.47], [8.9, 5.18, 17.5], [8.89, 2.61, 17.98], [11.15, 3.46, 19.01], [11.14, 0.89, 19.48], [8.87, 1.74, 20.48], [11.13, 5.2, 20.92], [1.04, 3.49, 12.46]], "top_of_the_easiest_route_A": [[0.06, 5.03, 0.49], [-0.24, 0.86, 22.92], [4.58, 5.03, 0.49], [4.29, 0.86, 22.92], [9.11, 5.03, 0.49], [8.82, 0.86, 22.92], [0.8, 2.63, 0.24], [2.66, 1.52, 0.98], [2.45, 4.25, 1.65], [2.05, 0.12, 22.04], [-0.24, 3.44, 22.35], [2.27, 4.42, 23.31], [5.33, 2.63, 0.24], [7.18, 1.52, 0.98], [6.98, 4.25, 1.65], [6.58, 0.12, 22.04], [4.29, 3.44, 22.35], [6.79, 4.42, 23.31], [9.86, 2.63, 0.24], [11.71, 1.52, 0.98], [11.51, 4.25, 1.65], [11.11, 0.12, 22.04], [8.82, 3.44, 22.35], [11.32, 4.42, 23.31], [0.24, 0.78, 2.06], [2.45, 2.5, 3.5], [0.19, 4.21, 4.98], [-2.08, 5.92, 6.47], [2.44, 1.61, 7.85], [0.16, 3.34, 9.35], [2.48, 5.1, 10.86], [2.14, 0.92, 12.6], [2.09, 5.17, 14.11], [-0.17, 3.48, 15.54], [2.09, 1.76, 17.06], [4.34, 0.05, 18.5], [-0.19, 4.34, 19.99], [2.07, 2.63, 21.44], [4.76, 0.78, 2.06], [6.98, 2.5, 3.52], [4.72, 4.21, 4.98], [2.45, 5.92, 6.47], [6.96, 1.65, 7.98], [4.65, 3.32, 9.37], [6.86, 5.09, 11.0], [6.74, 0.88, 12.53], [6.61, 5.25, 14.13], [4.36, 3.48, 15.54], [6.61, 1.77, 17.01], [8.87, 0.05, 18.5], [4.34, 4.34, 19.99], [6.6, 2.63, 21.43], [9.29, 0.78, 2.06], [11.51, 2.5, 3.51], [9.24, 4.2, 4.99], [6.97, 5.92, 6.48], [11.5, 1.64, 7.96], [9.21, 3.35, 9.43], [11.65, 5.04, 10.93], [11.29, 0.94, 12.5], [11.13, 5.19, 14.08], [8.89, 3.46, 15.54], [11.14, 1.77, 17.02], [13.4, 0.05, 18.51], [8.86, 4.34, 19.99], [11.13, 2.63, 21.43], [0.16, 3.34, 2.55], [0.2, 5.93, 3.0], [2.45, 5.08, 4.04], [0.18, 1.65, 4.48], [2.45, 0.76, 5.46], [2.45, 3.35, 5.94], [0.17, 2.5, 6.96], [0.17, 5.08, 7.45], [2.43, 4.24, 8.44], [0.19, 0.75, 8.96], [0.22, 5.89, 9.99], [-0.01, 1.63, 11.36], [2.3, 3.35, 12.52], [-0.21, 4.44, 12.97], [-0.14, 1.76, 13.69], [2.1, 2.56, 14.7], [2.11, 0.01, 15.06], [-0.18, 0.9, 16.09], [2.09, 4.33, 16.53], [-0.18, 5.2, 17.53], [-0.19, 2.62, 18.01], [2.07, 3.46, 19.04], [2.07, 0.89, 19.51], [-0.2, 1.75, 20.49], [2.06, 5.2, 20.93], [4.69, 3.34, 2.55], [4.73, 5.93, 3.0], [6.98, 5.08, 4.05], [4.72, 1.65, 4.48], [6.98, 0.79, 5.52], [6.98, 3.36, 5.98], [4.71, 2.5, 6.97], [4.71, 5.07, 7.46], [6.96, 4.2, 8.53], [4.7, 0.76, 8.93], [4.68, 5.86, 9.98], [6.87, 2.6, 10.53], [4.62, 1.58, 11.32], [4.56, 4.44, 12.88], [4.46, 1.74, 13.66], [6.65, 2.68, 14.48], [6.62, 0.04, 15.02], [4.36, 0.9, 16.06], [6.62, 4.33, 16.5], [4.35, 5.19, 17.52], [4.35, 2.62, 18.0], [6.6, 3.46, 19.02], [6.6, 0.9, 19.48], [4.33, 1.75, 20.49], [6.59, 5.2, 20.93], [9.22, 3.34, 2.56], [9.26, 5.92, 3.0], [11.51, 5.08, 4.05], [9.24, 1.64, 4.49], [11.5, 0.78, 5.5], [11.5, 3.36, 5.97], [9.23, 2.51, 7.01], [9.22, 5.06, 7.48], [11.47, 4.22, 8.47], [9.23, 0.79, 8.91], [9.23, 5.74, 10.18], [11.52, 2.5, 10.34], [9.01, 1.57, 11.3], [10.53, 3.35, 12.32], [8.59, 4.38, 12.99], [8.89, 1.67, 13.69], [11.18, 2.62, 14.58], [11.14, 0.04, 15.02], [8.88, 0.9, 16.08], [11.14, 4.33, 16.51], [8.87, 5.19, 17.53], [8.87, 2.62, 17.99], [11.13, 3.47, 19.02], [11.13, 0.9, 19.49], [8.86, 1.75, 20.49], [11.12, 5.2, 20.93], [2.34, 2.36, 10.3]]}, "run_times": ["search for forms and paths on the learned potential PET-MAD, 2 runs (143 atoms): 93 to 3,197 s each on 16 vCPUs (AMD EPYC).", "r²SCAN relaxations of forms, paths and saddles in the DFT code, 35 runs (143 atoms): 9 to 281 s each on one H100.", "force constants on the learned potential PET-MAD, from which DFT's optimiser starts, 27 runs (143 atoms): 35 to 449 s each on 8 vCPUs (AMD EPYC, Intel Xeon).", "search for forms and paths on the learned potential PET-MAD, 35 runs (80 to 143 atoms): 2 to 1,982 s each on 8 vCPUs (AMD EPYC, Intel Xeon).", "r²SCAN single point, with a search for lower electronic states, in the DFT code, 13 runs (143 to 432 atoms): 26 to 97 s each on one H100.", "PBEsol stresses of the perfect crystal, for its lattice, in the DFT code (3 atoms): 20 s on 16 vCPUs (AMD EPYC).", "PBEsol single point, with a search for lower electronic states, in the DFT code, 7 runs (143 to 432 atoms): 16 to 28 s each on one H100.", "RPBE stresses of the perfect crystal, for its lattice, in the DFT code (3 atoms): 19 s on 16 vCPUs (AMD EPYC).", "RPBE single point, with a search for lower electronic states, in the DFT code, 7 runs (143 to 432 atoms): 16 to 31 s each on one H100.", "r²SCAN single point, with a search for lower electronic states, in the DFT code (144 atoms): 28 s on one H200.", "r²SCAN relaxations of forms, paths and saddles in the DFT code, 3 runs (80 atoms): 212 to 343 s each on 8 vCPUs (AMD EPYC 9755).", "r²SCAN single point, with a search for lower electronic states, in the DFT code, 6 runs (80 to 81 atoms): 231 to 502 s each on 8 vCPUs (AMD EPYC, AMD EPYC 9755).", "PBEsol single point, with a search for lower electronic states, in the DFT code, 4 runs (80 to 81 atoms): 131 to 155 s each on 8 vCPUs (AMD EPYC, AMD EPYC 9755).", "RPBE single point, with a search for lower electronic states, in the DFT code, 4 runs (80 to 81 atoms): 117 to 162 s each on 8 vCPUs (AMD EPYC, AMD EPYC 9755).", "r²SCAN relaxation (80 atoms): 76 s on 8 vCPUs (AMD EPYC 9755).", "rev-vdW-DF2 stresses of the perfect crystal, for its lattice, in the DFT code (3 atoms): 36 s on 16 vCPUs (Intel Xeon).", "rev-vdW-DF2 single point, with a search for lower electronic states, in the DFT code, 2 runs (80 to 81 atoms): 152 to 227 s each on 8 vCPUs (AMD EPYC 9755, Intel Xeon).", "r²SCAN relaxation (431 atoms): 24 s on one H100.", "rev-vdW-DF2 single point, with a search for lower electronic states, in the DFT code, 2 runs (431 to 432 atoms): 22 to 33 s each on one H100."]}